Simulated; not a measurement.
{"formula": "Y3SnC", "space_group": "Pm-3m", "property": "electric field gradients and quadrupole couplings", "method": {"name": "r²SCAN", "program": "dft", "known_error": "In our tests on 74 crystals, 83 quadrupole couplings of various elements lay typically 10% from the measured ones, and within 25% four times in five, though small ones can be far off."}, "notes": ["The gradients are for atoms at rest. Vzz is the tensor's principal value of largest size.", "Spin–orbit coupling is left out, which can move the gradients at and beside Sn. In our tests it moved some heavy elements' by next to nothing, and Bi's in Bi₂Se₃ by over half."], "structure": {"cell": {"a": 4.887}, "sites": [["Y", "3c", 0, 0.5, 0.5], ["Sn", "1a", 0, 0, 0], ["C", "1b", 0.5, 0.5, 0.5]], "relaxed_in": "r²SCAN", "starting_structure": "a calculated one from the Materials Project"}, "values": {"sites": {"Y": {"Vzz_1e21_V_per_m2": -24.3, "asymmetry": 0.0, "Vzz_axis": "along ⟨100⟩ (towards a neighbouring C)"}, "Sn": {"Vzz_1e21_V_per_m2": 0.0}, "C": {"Vzz_1e21_V_per_m2": 0.0}}}, "ground_state": {"method": "r²SCAN", "program": "dft", "energy_above_hull_meV_per_atom": 0, "magnetic_order": "none"}, "run_times": {"this_property": ["r²SCAN single point with electric field gradients, 2 runs (5 atoms): 8 s (1,458 k-points) and 12 s (3,456 k-points) on 4 vCPUs (Intel Xeon)."]}}